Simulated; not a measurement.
{"formula": "NaH6TeO6F", "space_group": "R3", "property": "orbital make-up of the electronic states", "method": {"name": "r²SCAN+rVV10, with Löwdin's projections of the states", "program": "our DFT code", "known_error": "In our tests on 61 crystals, our DFT code and VASP agreed within 0.05 eV on a centre and 1 point on a share nine times in ten, but another choice of orbitals often changes a share by 10 to 60% of itself, and typically moves a centre by 0.1 eV, or by 0.3 for an early metal's d and 0.7 for a metal's p."}, "notes": ["Our DFT code projects the states on free atoms' orbitals, made orthogonal by Löwdin's method, and our own script averages over energy, so counts and shares are approximate.", "A shell's centre is the mean energy of the middle 80% of its filled states, over all its element's atoms, and its marks are the means around their 10% and 90% points. Its count includes its share of the bonds, so a formally empty shell has one too.", "What a shell has below the lowest energy that is counted, as in the 2s bands of N, O and F, is left out, so its count can be short.", "Energies are from the valence-band top, and states are counted down to −12 eV, or −17 for Te 5s. A shell may have gaps between its marks, so its centre is a mean and needn't be a level. Weight in a distant band can pull a mark far out, and the centre too.", "The shares of the highest filled and the lowest empty state are means over any states that are degenerate with them. Those within 0.3 eV can differ, since a flatter band nearby can outweigh that state.", "The rest of the states lies in shells that aren't named, such as most elements' outer s, or in no orbital, as between the atoms. Most metals' empty p shells aren't projected on, so their neighbours' counts and shares take in part of that weight.", "These states are calculated without spin–orbit coupling, which would split Te 5p.", "The remaining notes are on the crystal's structure and ground state.", "The gap in r²SCAN+rVV10 is typically 20 to 30% too narrow, by our tests."], "structure": {"cell": {"a": 5.929, "c": 13.414}, "sites": [["Na", "3a", 0, 0, 0], ["H", "9b", 0.016, 0.5404, 0.8991], ["H", "9b", 0.1091, 0.4097, 0.463], ["Te", "3a", 0, 0, 0.3715], ["O", "9b", 0.0208, 0.7391, 0.2938], ["O", "9b", 0.0978, 0.3748, 0.1196], ["F", "3a", 0, 0, 0.8214]], "relaxed_in": "r²SCAN+rVV10", "starting_structure": "a calculated one from the Materials Project"}, "values": {"filled_shells": {"H 1s": {"electrons_per_atom": 0.3, "centre_eV": -5.49, "lower_mark_eV": -8.1, "upper_mark_eV": -3.4}, "Te 5s": {"electrons_per_atom": 0.7, "centre_eV": -9.79, "lower_mark_eV": -10.0, "upper_mark_eV": -7.3}, "Te 5p": {"electrons_per_atom": 1.4, "centre_eV": -5.35, "lower_mark_eV": -6.7, "upper_mark_eV": -2.7}, "O 2p": {"electrons_per_atom": 5.0, "centre_eV": -2.19, "lower_mark_eV": -6.3, "upper_mark_eV": -0.2}, "F 2p": {"electrons_per_atom": 5.7, "centre_eV": -1.43, "lower_mark_eV": -4.2, "upper_mark_eV": -0.6}}, "shares_within_0.3_eV_of_the_valence_band_top_percent": {"O 2p": 93, "F 2p": 5, "the rest": 1}, "shares_within_0.3_eV_of_the_conduction_band_bottom_percent": {"O 2p": 35, "Te 5s": 27, "H 1s": 9, "the rest": 29}, "shares_of_the_highest_filled_state_percent": {"O 2p": 95, "F 2p": 3, "the rest": 1}, "shares_of_the_lowest_empty_state_percent": {"O 2p": 31, "Te 5s": 25, "H 1s": 10, "the rest": 34}}, "ground_state": {"method": "r²SCAN+rVV10", "program": "our DFT code", "energy_above_hull_meV_per_atom": 0, "magnetic_order": "none"}, "run_times": {"this_property": ["Our DFT code, r²SCAN+rVV10 single point with density of states (15 atoms, 6×6×6 k-mesh, 12×12×12 k-mesh for the density of states): 19 s on 16 vCPUs (AMD EPYC)."]}}